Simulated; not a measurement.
{"formula": "C28H24HgN2O2S2", "space_group": "P-1", "property": "band gap", "method": {"name": "HSE06, without phonons or spin–orbit coupling, but for the values that name the coupling", "program": "dft", "known_error": "In our tests on crystals of molecules or rare-gas atoms, HSE06's gap was 2 to 4.6 eV narrower than our G₀W₀'s and 3.8 narrower than one measured band gap, though 0.3 above one edge of absorption."}, "notes": ["The change that spin–orbit coupling makes to the gap is from HSE06 made self-consistent with it.", "Coordinates of k are in the reciprocal axes of the conventional cell."], "values": {"band_gap_eV": 4.01, "gap_type": "direct", "valence_top_at": "zone-boundary point k = (0, 0.5, −0.5)", "conduction_bottom_at": "zone-boundary point k = (0, 0.5, −0.5)", "least_direct_gap_eV": 4.01, "band_gap_with_spin_orbit_eV": 4.01, "gap_type_with_spin_orbit": "indirect, but nearly direct", "least_direct_gap_with_spin_orbit_eV": 4.02}, "structure": {"cell": {"a": 4.631, "b": 11.307, "c": 12.069, "alpha": 102.53, "beta": 99.54, "gamma": 93.65}, "sites": [["N", "2i", 0.1841, 0.1964, 0.8556], ["H", "2i", 0.021, 0.7893, 0.1271], ["H", "2i", 0.0863, 0.0327, 0.7308], ["H", "2i", 0.1651, 0.4924, 0.3387], ["H", "2i", 0.1492, 0.5822, 0.1682], ["H", "2i", 0.2028, 0.6714, 0.6071], ["H", "2i", 0.2263, 0.4316, 0.5435], ["H", "2i", 0.2578, 0.9631, 0.4337], ["H", "2i", 0.2689, 0.2777, 0.3236], ["H", "2i", 0.2562, 0.4594, -0.0136], ["H", "2i", 0.4055, 0.338, 0.7048], ["H", "2i", 0.4373, 0.1105, 0.7436], ["H", "2i", 0.4451, 0.8677, 0.5951], ["Hg", "1a", 0, 0, 0], ["C", "2i", 0.085, 0.1813, 0.6463], ["C", "2i", 0.1167, 0.3457, 0.5486], ["C", "2i", 0.1231, 0.712, 0.5358], ["C", "2i", 0.1549, 0.8758, 0.4383], ["C", "2i", 0.205, 0.1228, 0.7428], ["C", "2i", 0.2187, 0.2929, 0.6393], ["C", "2i", 0.2129, 0.4391, 0.259], ["C", "2i", 0.2048, 0.4897, 0.1635], ["C", "2i", 0.2589, 0.8228, 0.529], ["C", "2i", 0.2751, 0.3194, 0.2512], ["C", "2i", 0.2649, 0.4207, 0.0614], ["C", "2i", 0.3375, 0.2497, 0.1492], ["C", "2i", 0.337, 0.302, 0.054], ["C", "2i", 0.4119, 0.2318, 0.9438], ["O", "2i", 0.3318, 0.7892, 0.0626], ["S", "2i", 0.4059, 0.0961, 0.1438]], "relaxed_in": "r²SCAN+rVV10", "starting_structure": "a measured one from the Crystallography Open Database"}, "ground_state": {"method": "r²SCAN+rVV10", "program": "dft", "energy_above_hull_meV_per_atom": 176, "band_gap_eV": 3.17, "band_gap_with_spin_orbit_eV": 3.17, "magnetic_order": "none"}, "notes_on_the_results": {"notes": ["The valence bands are as high at the zone-boundary point k = (0, 0.5, 0), to within 0.01 eV.", "The conduction bands are as low at a point near k = (0.07, 0.3, −0.45), to within 0.01 eV.", "The remaining notes are on the crystal's structure and ground state.", "Its volume ends 7% smaller than in the measured structure from which it began. The calculation leaves out thermal and zero-point expansion."]}, "run_times": {"this_property": ["HSE06 single point with band energies (59 atoms, 12 k-points, bands at 5 k-points): 34 s on 32 vCPUs (Intel Xeon).", "HSE06 single point with band energies (59 atoms, 8 k-points, bands at 2 k-points): 37 s on 16 vCPUs (Intel Xeon).", "HSE06+SOC single point with band energies (59 atoms, 8 k-points, bands at 2 k-points): 3.2 min on 32 vCPUs (Intel Xeon).", "Together these used 2.2 vCPU-hours."]}}